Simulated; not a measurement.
{"conductor": "MoSi2 (C11b)", "space_group": "I4/mmm (139)", "shape": "a free-standing (001) film with both faces ending in Si that, as cut, lies 1.29 Å above the next layer, of Mo", "atoms_in_the_bare_cut's_repeat": "Mo2Si4", "cover_on_the_upper_face": "N", "nominal_thickness_nm_at_r²SCAN's_lattice": 0.78, "series": ["The (001) films of MoSi2 (C11b) with both faces ending in Si that, as cut, lies 1.29 Å above the next layer, of Mo, with N on the upper face", "Covers on the 0.78 nm (001) film of MoSi2 (C11b) with both faces ending in Si that, as cut, lies 1.29 Å above the next layer, of Mo"], "about": "The ballistic conductance counts the channels that are open along the current, with the atoms at rest. It's the most that this perfect periodic structure could pass, with ideal contacts, and isn't a resistivity: a real line conducts far less once it's longer than a mean free path, and roughness can scatter its surface's states most.", "method": "Plane-wave PAW DFT in VASP, in r²SCAN, PBEsol and RPBE, at 450 eV, with the datasets N, Si and Mo_pv, about 13 Å of vacuum and no dipole correction. The structure is r²SCAN's, and in PBEsol and RPBE it's scaled evenly to that method's own bulk volume, without being relaxed again. The self-consistent run, which gives the work function, has a Gaussian smearing of 0.06 eV, and k-points that span 60 Å or more. In its fixed potential we took the bands and their slopes at 984 k-points in r²SCAN, on a mesh that is 2 times as fine near the Fermi level. Our own script then continued each level linearly across its cell of that mesh, found the chemical potential at 300 K, and averaged the number of open channels over the electrons' energies. The bulk's values are calculated likewise, along the same direction. The nominal thickness is that of a layer that holds the conductor's atoms at the bulk's mean volume for an atom. The adsorption energy is over the bare film and half of a molecule of N2, at 0 K and with no zero-point energy, so a negative one binds. 1 fΩ m² is 10⁻¹⁵ Ω m², and one quantum is 77.5 µS.", "structure_found_by": "It's a flat cut through the crystal. It keeps r²SCAN's bulk lattice along its plane, in the shortest repeat. PBEsol relaxed all its atoms, both as cut and from a shaken start with no symmetry. The shaken one ended no lower, to within 4 meV, so r²SCAN then relaxed the other. Longer repeats and other packings weren't searched, so it needn't be the lowest form, and a real film might reconstruct or break up. One N atom in each repeat was then set on the upper face at 6 places in turn, and the whole film was shaken and relaxed in PBEsol. Those ended up to 0.00 eV apart, and r²SCAN relaxed the lowest, in any symmetry that it nearly had and that cost it no energy. Other coverages, other orders and starts beneath the face weren't tried. The cover has one atom in each repeat of the bare film, or 9.7 per nm². It's perfectly ordered, so it changes the bands but scatters nothing. Its atoms lie 3.2 Å apart, in rows that are 3.2 Å apart and run at 0° to [010] and 45° to [110]. r²SCAN's relaxation has 0.1 eV of smearing, and k-points that span 40 Å or more. With those it also tried a start with parallel moments and one with mixed signs. No moment of 0.1 μB stayed that lowers the cell by 3 meV, so the final runs start with no spin.", "tests": "Our sums gave free electrons' exact conductance within 1% in one, two and three dimensions, but they can miscount at a node or a small gap, usually upwards, unless the mesh there is very fine. Several metals' bulk conductances are within about 1% of those that a second code, our DFT code, gave by another method, and CoSi's and CuAl2's within 3%. A finer mesh moved most tested bulks' by at most about 1%. In seven films, of Cu, Ru, Mo, NiAl, MoP, CoSi and NbAs, a cutoff of 600 eV, 5 Å more vacuum, denser k-points or a finer mesh for the bands moved r²SCAN's conductance by at most 1.1%, its excess energy by 0.4% and its work function by 0.03 eV (0.7%). ", "lab_check": "The conductance hasn't been checked against measurements. The work functions missed our check, on 24 clean faces of ten elements, in films of 1.5 nm or more, against Derry, Kern and Worth's recommended values (as arXiv:1902.07811 quotes them). On average r²SCAN's were 0.28 eV (5.9%) off, PBEsol's 0.20 eV (4.2%) and RPBE's 0.41 eV (8.7%), mostly too low, where our mark was 5%. Their changes between faces were 38 to 43% off, against a mark of 35%, though about 89% had the right sign.", "doubts": ["Some of these results are doubtful; see the notes after them."], "results": {"r²SCAN": {"ballistic_conductance_along": {"[010]": {"in_quanta_of_2e2_over_h_per_nm_of_width": 5.03, "per_area_of_the_cross_section_per_fOhm_m2": 0.499, "the_bulk's_per_fOhm_m2": 0.108, "over_the_bulk's": 4.61, "over_the_bare_film's": 1.57, "quanta_with_the_chemical_potential_shifted_by_eV": {"-0.2": 2.87, "-0.1": 3.71, "+0.1": 5.83, "+0.2": 5.81}, "conductivity_over_the_bulk's_if_all_states_had_one_lifetime": 2.61}, "[110]": {"in_quanta_of_2e2_over_h_per_nm_of_width": 6.04, "per_area_of_the_cross_section_per_fOhm_m2": 0.598, "the_bulk's_per_fOhm_m2": 0.113, "over_the_bulk's": 5.32, "over_the_bare_film's": 1.84, "quanta_with_the_chemical_potential_shifted_by_eV": {"-0.2": 4.34, "-0.1": 4.94, "+0.1": 6.72, "+0.2": 6.45}, "conductivity_over_the_bulk's_if_all_states_had_one_lifetime": 3.65}}, "density_of_states_at_the_chemical_potential_per_eV_and_atom_of_the_conductor": 0.523, "the_bulk's_density_of_states": 0.0679, "mean_of_the_two_faces'_work_functions_eV": 4.59, "adsorption_energy_eV_per_atom": -0.6}, "PBEsol": {"lengths_scaled_by": 0.9975, "ballistic_conductance_along": {"[010]": {"in_quanta_of_2e2_over_h_per_nm_of_width": 5.44, "per_area_of_the_cross_section_per_fOhm_m2": 0.54, "the_bulk's_per_fOhm_m2": 0.118, "over_the_bulk's": 4.59, "over_the_bare_film's": 1.3, "quanta_with_the_chemical_potential_shifted_by_eV": {"-0.2": 2.72, "-0.1": 4.11, "+0.1": 6.38, "+0.2": 6.19}, "conductivity_over_the_bulk's_if_all_states_had_one_lifetime": 2.48}, "[110]": {"in_quanta_of_2e2_over_h_per_nm_of_width": 6.29, "per_area_of_the_cross_section_per_fOhm_m2": 0.625, "the_bulk's_per_fOhm_m2": 0.122, "over_the_bulk's": 5.13, "over_the_bare_film's": 1.51, "quanta_with_the_chemical_potential_shifted_by_eV": {"-0.2": 4.24, "-0.1": 5.29, "+0.1": 7.07, "+0.2": 6.74}, "conductivity_over_the_bulk's_if_all_states_had_one_lifetime": 3.26}}, "density_of_states_at_the_chemical_potential_per_eV_and_atom_of_the_conductor": 0.582, "the_bulk's_density_of_states": 0.0801, "mean_of_the_two_faces'_work_functions_eV": 4.58, "adsorption_energy_eV_per_atom": -0.63}, "RPBE": {"lengths_scaled_by": 1.0085, "ballistic_conductance_along": {"[010]": {"in_quanta_of_2e2_over_h_per_nm_of_width": 5.21, "per_area_of_the_cross_section_per_fOhm_m2": 0.511, "the_bulk's_per_fOhm_m2": 0.112, "over_the_bulk's": 4.58, "over_the_bare_film's": 1.5, "quanta_with_the_chemical_potential_shifted_by_eV": {"-0.2": 2.57, "-0.1": 3.85, "+0.1": 6.17, "+0.2": 5.97}, "conductivity_over_the_bulk's_if_all_states_had_one_lifetime": 2.52}, "[110]": {"in_quanta_of_2e2_over_h_per_nm_of_width": 6.14, "per_area_of_the_cross_section_per_fOhm_m2": 0.603, "the_bulk's_per_fOhm_m2": 0.116, "over_the_bulk's": 5.21, "over_the_bare_film's": 1.75, "quanta_with_the_chemical_potential_shifted_by_eV": {"-0.2": 4.16, "-0.1": 5.12, "+0.1": 6.96, "+0.2": 6.6}, "conductivity_over_the_bulk's_if_all_states_had_one_lifetime": 3.43}}, "density_of_states_at_the_chemical_potential_per_eV_and_atom_of_the_conductor": 0.586, "the_bulk's_density_of_states": 0.0802, "mean_of_the_two_faces'_work_functions_eV": 4.49, "adsorption_energy_eV_per_atom": -0.15}}, "agreement_on_the_conductance_per_area": {"[010]": {"range_across_methods_as_percent_of_their_mean": 8, "it_is": "above the bulk's in every method"}, "[110]": {"range_across_methods_as_percent_of_their_mean": 4, "it_is": "above the bulk's in every method"}}, "inside_the_film": {"about": "In r²SCAN. The shares of the conductance along [010] weigh each state by its projections on the atoms' spheres, which favour d orbitals.", "layers": 6, "spacings_of_the_top_layers_in_the_bulk_and_here_A": [[1.288, 1.315], [1.288, 1.287], [1.334, 1.29]], "the_cover": {"atoms_per_nm2": 9.7, "height_over_the_conductor's_highest_atom_A": 0.57, "bonds_within_1.25_times_its_shortest_A": {"Si": [1.7, 1.7]}, "percent_of_the_conductance": 10.0}, "percent_of_the_conductance_by_layer_from_the_top": [["Si", 2.2], ["Mo", 37.4], ["Si", 2.5], ["Si", 1.9], ["Mo", 36.0], ["Si", 10.0]]}, "structure_in_r²SCAN": {"repeat_A": [[3.2033, 0.0, 0.0], [0.0, 3.2033, 0.0]], "currents'_directions": {"[010]": [1.0, 0.0, 0.0], "[110]": [0.707, -0.707, 0.0]}, "atoms_A": [["Si", 1.379, 1.609, 7.575], ["Mo", -0.223, 0.007, 8.818], ["Si", 1.379, 1.609, 10.08], ["Si", -0.223, 0.007, 11.37], ["Mo", 1.379, 1.609, 12.656], ["Si", -0.223, 0.007, 13.971], ["N", 2.98, 1.609, 14.542]]}, "notes_on_the_results": {"doubts": ["Of the bare film. In r²SCAN, PBEsol and RPBE the conductance changes by over half within 0.1 eV of the chemical potential, so a small error in the levels would move it much."]}, "run_times": ["r²SCAN relaxation of a bulk crystal, in VASP, 2 runs (3 atoms): 66 to 120 s each on 16 vCPUs (AMD EPYC).", "r²SCAN bands of a bulk crystal, in VASP (3 atoms): 1,870 s on 32 vCPUs (AMD EPYC).", "PBEsol relaxation of a bulk crystal, in VASP, 2 runs (3 atoms): 22 to 82 s each on 16 vCPUs (AMD EPYC).", "PBEsol bands of a bulk crystal, in VASP (3 atoms): 636 s on 32 vCPUs (AMD EPYC).", "RPBE relaxation of a bulk crystal, in VASP, 2 runs (3 atoms): 21 to 88 s each on 16 vCPUs (AMD EPYC).", "RPBE bands of a bulk crystal, in VASP (3 atoms): 575 s on 32 vCPUs (AMD EPYC).", "PBEsol relaxation of a film, in VASP, 9 runs (6 to 7 atoms): 41 to 713 s each on 16 vCPUs (AMD EPYC, Intel Xeon).", "r²SCAN relaxation of a film, in VASP, 2 runs (6 to 7 atoms): 68 to 248 s each on 16 vCPUs (AMD EPYC).", "r²SCAN single point of a film, in VASP, 5 runs (6 to 7 atoms): 83 to 397 s each on 16 vCPUs (AMD EPYC, Intel Xeon).", "r²SCAN bands of a film, in VASP, 2 runs (6 to 7 atoms): 638 to 2,003 s each on 16 vCPUs (AMD EPYC, Intel Xeon).", "r²SCAN single point of a bulk crystal, in VASP (3 atoms): 104 s on 16 vCPUs (Intel Xeon).", "PBEsol bands of a film, in VASP, 2 runs (6 to 7 atoms): 238 to 815 s each on 16 vCPUs (AMD EPYC).", "PBEsol single point of a bulk crystal, in VASP (3 atoms): 59 s on 16 vCPUs (Intel Xeon).", "RPBE bands of a film, in VASP, 2 runs (6 to 7 atoms): 397 to 1,157 s each on 16 vCPUs (AMD EPYC).", "RPBE single point of a bulk crystal, in VASP (3 atoms): 60 s on 16 vCPUs (Intel Xeon).", "PBEsol relaxation of a film, in VASP, which ended unfinished (7 atoms): 1,295 s on 16 vCPUs (AMD EPYC).", "r²SCAN relaxation of a molecule, in VASP, 2 runs (2 atoms): 21 to 35 s each on 16 vCPUs (AMD EPYC).", "r²SCAN single point of a molecule, in VASP (2 atoms): 20 s on 16 vCPUs (AMD EPYC).", "PBEsol single point of a film, in VASP (6 atoms): 58 s on 16 vCPUs (AMD EPYC).", "PBEsol relaxation of a molecule, in VASP, 2 runs (2 atoms): 8 to 25 s each on 16 vCPUs (AMD EPYC, Intel Xeon).", "PBEsol single point of a molecule, in VASP (2 atoms): 11 s on 16 vCPUs (AMD EPYC).", "RPBE single point of a film, in VASP (6 atoms): 66 s on 16 vCPUs (AMD EPYC).", "RPBE relaxation of a molecule, in VASP, 2 runs (2 atoms): 7 to 18 s each on 16 vCPUs (AMD EPYC, Intel Xeon).", "RPBE single point of a molecule, in VASP (2 atoms): 19 s on 16 vCPUs (AMD EPYC)."]}